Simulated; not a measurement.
{"formula": "GdCoSi3", "space_group": "I4mm", "property": "altermagnetism and spin splitting", "method": {"name": "r²SCAN", "program": "dft", "known_error": "Its classing of a given order agreed with a second analysis for all 137 antiferromagnets in our tests, so it is as sure as the calculated order and structure."}, "notes": ["The remaining notes are on the crystal's structure and ground state.", "r²SCAN can choose the wrong magnetic order in a metal."], "structure": {"cell": {"a": 4.053, "c": 9.51}, "sites": [["Gd", "2a", 0, 0, 0], ["Co", "2a", 0, 0, 0.3428], ["Si", "2a", 0, 0, 0.5749], ["Si", "4b", 0, 0.5, 0.2419]], "relaxed_in": "r²SCAN", "starting_structure": "a calculated one from the Materials Project"}, "values": {"is_altermagnet": false, "largest_spin_moment_within_a_sphere_μB": 7.02}, "ground_state": {"method": "r²SCAN", "program": "dft", "energy_above_hull_meV_per_atom": 0, "magnetic_order": "antiferromagnetic"}, "notes_on_the_results": {"notes": ["In the calculated order, spins are parallel out to 4.05 Å, and opposed in all of the Gd–Gd pairs at 5.55 Å and in none at 5.73 Å. The real crystal's pattern can be another.", "It isn't an altermagnet, since a translation takes one spin's atoms to the other's, which makes the two spins' bands the same at every k-point. None of the orders that were searched is one."]}}